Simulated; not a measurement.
{"formula": "Ca2TiReO6", "space_group": "P2_1/m", "property": "orbital make-up of the electronic states", "method": {"name": "r²SCAN+U (U = 1.4 eV on Ti), with Löwdin's projections of the states", "program": "our DFT code", "known_error": "In our tests on eleven compounds of Cr to Ni, VASP's U, which acts on other orbitals than our DFT code's, gave the d states 1 to 9 points more of the valence edge, in one made the lowest empty state another band's, and moved the d states' centre up by up to 0.4 eV and the anion's p down by up to 0.6 in the five where those were compared, while another choice of orbitals often changes a share by 10 to 60% of itself."}, "notes": ["Our DFT code projects the states on free atoms' orbitals, made orthogonal by Löwdin's method, and our own script averages over energy, so counts and shares are approximate.", "A shell's centre is the mean energy of the middle 80% of its filled states, over all its element's atoms, and its marks are the means around their 10% and 90% points. Its count includes its share of the bonds, so a formally empty shell has one too.", "What a shell has below the lowest energy that is counted, as in the 2s bands of N, O and F, is left out, so its count can be short.", "Energies are from the valence-band top, and states are counted down to −12 eV. A shell may have gaps between its marks, so its centre is a mean and needn't be a level. Weight in a distant band can pull a mark far out, and the centre too.", "The U lowers the filled states of the shell that it acts on and raises the empty ones, so these figures depend on its size.", "The shares of the highest filled and the lowest empty state are means over any states that are degenerate with them. Those within 0.3 eV can differ, since a flatter band nearby can outweigh that state.", "The rest of the states lies in shells that aren't named, such as most elements' outer s, or in no orbital, as between the atoms. Most metals' empty p shells aren't projected on, so their neighbours' counts and shares take in part of that weight.", "The empty d shell of Ca is projected on for the shares, and not for the counts.", "The d shell of Ca is wide enough to take in part of the neighbours' states, so its weight in the filled states can be too high.", "These states are calculated without spin–orbit coupling, which would split Re 5d.", "The remaining notes are on the crystal's structure and ground state.", "With spin–orbit coupling a gap in r²SCAN+U is usually too narrow, so it needn't be nearer the real one than the gap without.", "The magnetic orders were compared without spin–orbit coupling, which is strong on Re, and can change which is lowest.", "r²SCAN+U can choose the wrong magnetic order, or give one to a crystal that really has none."], "caution": "The crystal's structure or ground state is in some doubt; see the notes after the results.", "values": {"filled_shells": {"Ti 3d": {"electrons_per_atom": 2.0, "centre_eV": -5.05, "lower_mark_eV": -6.9, "upper_mark_eV": -1.6}, "Re 5d": {"electrons_per_atom": 4.6, "centre_eV": -3.93, "lower_mark_eV": -7.2, "upper_mark_eV": -0.1}, "O 2p": {"electrons_per_atom": 5.1, "centre_eV": -4.59, "lower_mark_eV": -6.8, "upper_mark_eV": -2.8}}, "shares_within_0.3_eV_of_the_valence_band_top_percent": {"Re 5d": 59, "O 2p": 31, "Ti 3d": 5, "Ca 3d": 2, "the rest": 2}, "shares_within_0.3_eV_of_the_conduction_band_bottom_percent": {"Ti 3d": 46, "Re 5d": 34, "O 2p": 15, "Ca 3d": 2, "the rest": 2}, "shares_of_the_highest_filled_state_percent": {"Re 5d": 63, "O 2p": 32, "Ca 3d": 2, "the rest": 3}, "shares_of_the_lowest_empty_state_percent": {"Ti 3d": 43, "Re 5d": 37, "O 2p": 16, "Ca 3d": 1, "the rest": 2}}, "structure": {"cell": {"a": 5.397, "b": 7.688, "c": 5.521, "beta": 89.99}, "sites": [["Ca", "2e", 0.0119, 0.25, 0.5499], ["Ca", "2e", 0.4916, 0.25, 0.0454], ["Ti", "2a", 0, 0, 0], ["Re", "2d", 0.5, 0, 0.5], ["O", "2e", 0.5814, 0.25, 0.4796], ["O", "2e", 0.9192, 0.25, 0.9769], ["O", "4f", 0.2011, 0.0429, 0.291], ["O", "4f", 0.2929, 0.0422, 0.7966]], "relaxed_in": "r²SCAN+U (U = 1.4 eV on Ti)", "starting_structure": "a calculated one from the Open Quantum Materials Database"}, "ground_state": {"method": "r²SCAN+U", "program": "our DFT code", "energy_above_hull_meV_per_atom": 17, "magnetic_order": "antiferromagnetic"}, "notes_on_the_results": {"notes": ["The remaining notes are on the crystal's structure and ground state.", "The ground state's band edges weren't searched for again with spin–orbit coupling, so its gap with that may be too wide.", "The crystal has moments on Re, which has no U, and in our tests on such compounds the gap in r²SCAN+U was typically a third of HSE06's."]}, "run_times": {"this_property": ["Our DFT code, r²SCAN+U single point with density of states, 2 runs (40 atoms, 4×4×4 k-mesh, 392-point k-mesh for the density of states, spin-polarised): 3.4 to 8.4 min each on 16 vCPUs (Intel Xeon).", "Of these, the runs added for the analysis of the shells (methods run: r²SCAN+U) used 2.2 vCPU-hours.", "Of these, the runs added for the analysis of the band edges (methods run: r²SCAN+U) used 55 vCPU-minutes.", "A calculation may also rest on runs that weren't added for it."]}}